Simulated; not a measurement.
{"formula": "C16H12Ag2N8", "space_group": "P-1", "property": "orbital make-up of the electronic states", "method": {"name": "r²SCAN+rVV10, with Löwdin's projections of the states", "program": "our DFT code", "known_error": "In our tests on 61 crystals, our DFT code and VASP agreed within 0.05 eV on a centre and 1 point on a share nine times in ten, but another choice of orbitals often changes a share by 10 to 60% of itself, and typically moves a centre by 0.1 eV, or by 0.3 for an early metal's d and 0.7 for a metal's p."}, "notes": ["Our DFT code projects the states on free atoms' orbitals, made orthogonal by Löwdin's method, and our own script averages over energy, so counts and shares are approximate.", "A shell's centre is the mean energy of the middle 80% of its filled states, over all its element's atoms, and its marks are the means around their 10% and 90% points. Its count includes its share of the bonds, so a formally empty shell has one too.", "Energies are from the valence-band top, and states are counted down to −12 eV. A shell may have gaps between its marks, so its centre is a mean and needn't be a level. Weight in a distant band can pull a mark far out, and the centre too.", "The shares of the highest filled and the lowest empty state are means over any states that are degenerate with them. Those within 0.3 eV can differ, since a flatter band nearby can outweigh that state.", "The rest of the states lies in shells that aren't named, such as most elements' outer s, or in no orbital, as between the atoms. Most metals' empty p shells aren't projected on, so their neighbours' counts and shares take in part of that weight.", "The remaining notes are on the crystal's structure and ground state.", "The gap in r²SCAN+rVV10 is typically 20 to 30% too narrow, by our tests."], "caution": "Some of these results are doubtful; see the notes after them.", "structure": {"cell": {"a": 7.077, "b": 8.074, "c": 8.192, "alpha": 88.59, "beta": 71.57, "gamma": 72.58}, "sites": [["Ag", "2i", 0.0347, 0.3822, 0.2099], ["C", "2i", 0.1969, 0.8168, 0.4811], ["C", "2i", 0.2298, 0.9724, 0.0146], ["C", "2i", 0.2762, 0.6655, 0.0066], ["C", "2i", 0.3437, 0.805, 0.9361], ["C", "2i", 0.3556, 0.6498, 0.4893], ["C", "2i", 0.3613, 0.2597, 0.7294], ["C", "2i", 0.434, 0.3876, 0.6122], ["C", "2i", 0.4814, 0.2183, 0.2117], ["N", "2i", 0.1338, 0.1115, 0.0794], ["N", "2i", 0.2147, 0.5534, 0.0705], ["N", "2i", 0.2934, 0.5376, 0.6007], ["N", "2i", 0.335, 0.2348, 0.3336], ["H", "2i", 0.0402, 0.803, 0.5249], ["H", "2i", 0.1986, 0.92, 0.5646], ["H", "2i", 0.1909, 0.2992, 0.7783], ["H", "2i", 0.2287, 0.8607, 0.351], ["H", "2i", 0.4183, 0.2487, 0.8399], ["H", "2i", 0.4193, 0.1307, 0.661]], "relaxed_in": "r²SCAN+rVV10", "starting_structure": "a measured one from the Crystallography Open Database"}, "values": {"filled_shells": {"Ag 4d": {"electrons_per_atom": 9.8, "centre_eV": -1.79, "lower_mark_eV": -4.3, "upper_mark_eV": -0.8}, "C 2p": {"electrons_per_atom": 2.7, "centre_eV": -5.57, "lower_mark_eV": -10.4, "upper_mark_eV": -2.1}, "N 2p": {"electrons_per_atom": 3.6, "centre_eV": -4.26, "lower_mark_eV": -7.0, "upper_mark_eV": -1.4}, "H 1s": {"electrons_per_atom": 0.7, "centre_eV": -5.39, "lower_mark_eV": -10.0, "upper_mark_eV": -3.4}}, "shares_within_0.3_eV_of_the_valence_band_top_percent": {"N 2p": 49, "C 2p": 36, "Ag 4d": 13, "the rest": 2}, "shares_within_0.3_eV_of_the_conduction_band_bottom_percent": {"N 2p": 50, "C 2p": 40, "H 1s": 4, "Ag 4d": 1, "the rest": 5}, "shares_of_the_highest_filled_state_percent": {"N 2p": 45, "C 2p": 40, "Ag 4d": 13, "H 1s": 1, "the rest": 1}, "shares_of_the_lowest_empty_state_percent": {"N 2p": 49, "C 2p": 38, "H 1s": 4, "Ag 4d": 1, "the rest": 7}}, "ground_state": {"method": "r²SCAN+rVV10", "program": "our DFT code", "energy_above_hull_meV_per_atom": 315, "magnetic_order": "none"}, "notes_on_the_results": {"notes": ["What a shell has below the lowest energy that is counted, as in the 2s bands of N, O and F, is left out, so its count can be short. That limit may run through a band here, so the marks and centres of C 2p may depend on it.", "The remaining notes are on the crystal's structure and ground state.", "Its volume ends 8% smaller and its cell's c ends 6% shorter than in the measured structure from which it began. The calculation leaves out thermal and zero-point expansion."]}, "run_times": {"this_property": ["Our DFT code, r²SCAN+rVV10 single point with density of states (38 atoms, 4×4×4 k-mesh, 504-point k-mesh for the density of states): 89 s on 16 vCPUs (AMD EPYC)."]}}